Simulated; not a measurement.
{"formula": "NiPt", "space_group": "P2", "property": "Bader charges", "method": {"name": "r²SCAN, with Bader's analysis of the density", "program": "our DFT code", "known_error": "In our tests on over 100 crystals, our DFT code's and VASP's mean charges of an element differed by 0.01 e in the median, and by about 0.3 e at most, in perchlorates, where our DFT code's match a calculation with all the electrons."}, "notes": ["Sites are numbered by element in the order of the structure's list, and are given only where an element's atoms differ by 0.05 e or more.", "A Bader charge is not an oxidation state: in a salt it's usually smaller, and in an alloy it also counts how the atoms share the space.", "Our own script averages the atoms' charges, and gives any maximum of the density on a bond between two like atoms of a non-metal or metalloid to those atoms.", "Electrons between the atoms, as in an electride, count as an atom's unless the density has a maximum there.", "The values leave out spin–orbit coupling.", "The remaining notes are on the crystal's structure and ground state.", "r²SCAN can give a metal moments that are too large, or that the real one lacks, and can choose the wrong order."], "caution": "The crystal's structure or ground state is in some doubt; see the notes after the results.", "values": {"mean_charges_e": {"Ni": 0.33, "Pt": -0.33}, "charges_of_unlike_sites_e": {"Ni1": 0.29, "Ni2": 0.33, "Ni3": 0.3, "Ni4": 0.39, "Ni5": 0.28, "Ni6": 0.41, "Pt1": -0.28, "Pt2": -0.29, "Pt3": -0.26, "Pt4": -0.35, "Pt5": -0.35, "Pt6": -0.48}, "mean_basin_volumes_Å3": {"Ni": 10.5, "Pt": 16.0}}, "structure": {"cell": {"a": 4.589, "b": 7.997, "c": 4.618, "beta": 109.84}, "sites": [["Ni", "1a", 0, 0, 0], ["Ni", "1a", 0, 0.312, 0], ["Ni", "1b", 0, 0.153, 0.5], ["Ni", "1b", 0, 0.8289, 0.5], ["Ni", "1c", 0.5, 0.1555, 0], ["Ni", "1d", 0.5, 0.6605, 0.5], ["Pt", "1a", 0, 0.6657, 0], ["Pt", "1b", 0, 0.4897, 0.5], ["Pt", "1c", 0.5, 0.4845, 0], ["Pt", "1c", 0.5, 0.8325, 0], ["Pt", "1d", 0.5, 0.3136, 0.5], ["Pt", "1d", 0.5, 0.9887, 0.5]], "relaxed_in": "r²SCAN", "starting_structure": "a calculated one from the Alexandria database"}, "ground_state": {"method": "r²SCAN", "program": "our DFT code", "energy_above_hull_meV_per_atom": 68, "magnetic_order": "ferromagnetic"}, "notes_on_the_results": {"notes": ["The remaining notes are on the crystal's structure and ground state.", "The crystal lies 68 meV per atom above another structure of this formula, one from the Materials Project in space group P4/mmm."]}, "run_times": {"this_property": ["Our DFT code, r²SCAN single point with Bader charges, with its SCF unconverged (12 atoms, 616 k-points, spin-polarised): 7.1 min on 16 vCPUs (AMD EPYC).", "Our DFT code, r²SCAN single point with Bader charges (12 atoms, 616 k-points, spin-polarised): 12 min on 32 vCPUs (Intel Xeon).", "Together these used 8.4 vCPU-hours."]}}